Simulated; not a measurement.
{"formula": "K2F13", "space_group": "P-1", "property": "band gap", "method": {"name": "HSE06, without phonons or spin–orbit coupling", "program": "dft", "known_error": "We have no test on such magnets, and in our tests on 44 magnetic insulators of 3d metals HSE06 missed the measured gap by 0.7 eV on average."}, "notes": ["The least direct gap is taken within one spin.", "Coordinates of k are in the reciprocal axes of the conventional cell.", "The remaining notes are on the crystal's structure and ground state.", "DFT overbinds the F₃⁻ ion. In our test of the free ion, F⁻ and F₂ bind by 1.03 eV in CCSD(T), but by 1.76 in r²SCAN and 1.24 in HSE06. So a crystal that holds it can seem more stable than it is, by about that difference for each ion. In our tests on three salts of Br₃⁻ and I₃⁻, which are measured from the solid halogens, r²SCAN and HSE06 differed by under 0.1 eV, against 0.6 to 0.7 for those of F₃⁻.", "r²SCAN can choose the wrong magnetic order, or give one to a crystal that really has none."], "caution": "The crystal's structure or ground state is in some doubt; see the notes after the results.", "values": {"band_gap_eV": 3.89, "gap_type": "indirect", "valence_top_at": "zone-boundary point k = (0, 0.5, 0)", "conduction_bottom_at": "zone-boundary point k = (0.5, −0.5, 0)", "least_direct_gap_eV": 3.98, "least_direct_gap_at": "zone-boundary point k = (0, 0.5, 0.5)", "sizes_of_the_largest_moments_within_atomic_spheres_μB": {"F": 0.49}}, "structure": {"cell": {"a": 4.652, "b": 6.354, "c": 8.203, "alpha": 83.25, "beta": 89.2, "gamma": 94.51}, "sites": [["K", "2i", 0.341, 0.9659, 0.2594], ["F", "1a", 0, 0, 0], ["F", "2i", 0.1544, 0.9633, 0.5753], ["F", "2i", 0.1543, 0.4482, 0.2313], ["F", "2i", 0.2284, 0.3154, 0.5904], ["F", "2i", 0.2577, 0.5414, 0.5895], ["F", "2i", 0.2626, 0.8352, 0.9633], ["F", "2i", 0.3849, 0.4063, 0.1303]], "relaxed_in": "r²SCAN", "starting_structure": "a calculated one from the Alexandria database"}, "ground_state": {"method": "r²SCAN", "program": "dft", "energy_above_hull_meV_per_atom": 50, "band_gap_eV": 1.99, "magnetic_order": "ferromagnetic", "kind_of_order_is_decided_in_this_method": false}, "notes_on_the_results": {"notes": ["Both edges belong to the minority spin.", "The remaining notes are on the crystal's structure and ground state.", "The crystal's relaxation moved far from the starting structure.", "Another structure of this formula, one from Alexandria in space group P-1 too but with its atoms arranged differently, lies 5 meV per atom below the crystal.", "The magnetic order is undecided, since the lowest states are too close to rank with confidence."]}, "run_times": {"this_property": ["HSE06 single point with band energies (15 atoms, 36 k-points, bands at 4 k-points, spin-polarised): 48 s on 16 vCPUs (Intel Xeon)."]}}